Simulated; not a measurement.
{"formula": "C36H34N2NiO6", "space_group": "P-1", "property": "magnetic ground state among collinear orders", "method": {"name": "r²SCAN+rVV10", "program": "dft", "known_error": "On insulators without a U in our tests, it told rightly whether a magnet has a net moment or is an antiferromagnet in 124 of 135, missed measured ordered moments by 0.4 μB on average, and gave an order to 9 of 22 that really have none. Its competing phases and elements may have used one too. Put on one zero, their energies agreed within 0.13 meV per atom in nine of ten, but about one magnetic run in fifty ended in another state."}, "notes": ["The moments are spins alone, and a site's is that within a sphere whose radius is about 0.4 of its atom's shortest bond.", "A label such as O1 counts that element's sites, in the structure's order.", "Without a U, the gap in r²SCAN+rVV10 of a compound with moments on an open d shell can be several times too narrow."], "caution": "Some of these results are doubtful; see the notes after them.", "values": {"magnetic_order": "ferromagnetic", "kind_of_order_is_decided_in_this_method": false, "net_moment_μB_per_formula_unit": 2.0, "magnetisation_T": 0.031, "site_moments_μB": {"Ni": 1.64, "O1": 0.04, "O2": 0.04, "O3": 0.04}, "list_of_orders": [{"order": "spins opposed in all of the Ni–Ni pairs at 6.09 Å, none at 7.27 Å and none at 17.14 Å", "energy_meV_per_magnetic_atom": -0.1}, {"order": "spins opposed in all of the Ni–Ni pairs at 6.09 Å, none at 7.27 Å and all at 17.14 Å", "energy_meV_per_magnetic_atom": -0.1}, {"order": "spins opposed in all of the Ni–Ni pairs at 6.09 Å, all at 7.27 Å and all at 17.14 Å", "energy_meV_per_magnetic_atom": -0.1}, {"order": "spins opposed in all of the Ni–Ni pairs at 6.09 Å, all at 7.27 Å and none at 17.14 Å", "energy_meV_per_magnetic_atom": -0.1}, {"order": "parallel spins", "energy_meV_per_magnetic_atom": 0}]}, "structure": {"cell": {"a": 6.087, "b": 7.267, "c": 17.142, "alpha": 98.08, "beta": 96.13, "gamma": 95.54}, "sites": [["N", "2i", 0.3899, 0.3959, 0.9136], ["H", "2i", 0.0294, 0.9046, 0.2555], ["H", "2i", 0.023, 0.7043, 0.5196], ["H", "2i", 0.0323, 0.3516, 0.2348], ["H", "2i", 0.1448, 0.5638, 0.9467], ["H", "2i", 0.2006, 0.5584, 0.8469], ["H", "2i", 0.1867, 0.7262, 0.679], ["H", "2i", 0.2293, 0.5428, 0.3583], ["H", "2i", 0.2788, 0.317, 0.7201], ["H", "2i", 0.2819, 0.4866, 0.0854], ["H", "2i", 0.3359, 0.0281, 0.3629], ["H", "2i", 0.3269, 0.9274, 0.4959], ["H", "2i", 0.3253, 0.7349, 0.1047], ["H", "2i", 0.3245, 0.3332, 0.4634], ["H", "2i", 0.393, 0.6863, 0.9244], ["H", "2i", 0.395, 0.1307, 0.9402], ["H", "2i", 0.3819, 0.9116, 0.8037], ["H", "2i", 0.4124, 0.6003, 0.1794], ["Ni", "1a", 0, 0, 0], ["C", "2i", 0.028, 0.8612, 0.3136], ["C", "2i", 0.0213, 0.7497, 0.462], ["C", "2i", 0.1453, 0.2644, 0.6728], ["C", "2i", 0.1532, 0.3219, 0.5981], ["C", "2i", 0.1931, 0.1159, 0.1302], ["C", "2i", 0.1995, 0.9316, 0.374], ["C", "2i", 0.1946, 0.8748, 0.4482], ["C", "2i", 0.2022, 0.3338, 0.2551], ["C", "2i", 0.2749, 0.5604, 0.9079], ["C", "2i", 0.2955, 0.2487, 0.9402], ["C", "2i", 0.3112, 0.2083, 0.2081], ["C", "2i", 0.3124, 0.4405, 0.3238], ["C", "2i", 0.3425, 0.4487, 0.5835], ["C", "2i", 0.3581, 0.7087, 0.698], ["C", "2i", 0.395, 0.6073, 0.1158], ["C", "2i", 0.4111, 0.44, 0.5102], ["C", "2i", 0.4644, 0.5767, 0.6526], ["C", "2i", 0.4685, 0.8151, 0.7673], ["O", "2i", 0.0117, 0.8683, 0.8861], ["O", "2i", 0.1082, 0.2434, 0.9643], ["O", "2i", 0.2968, 0.0293, 0.0788]], "relaxed_in": "r²SCAN+rVV10", "starting_structure": "a measured one from the Crystallography Open Database"}, "ground_state": {"method": "r²SCAN+rVV10", "program": "dft", "energy_above_hull_meV_per_atom": 165}, "notes_on_the_results": {"notes": ["By their coarse meshes of k-points, the list's energies can be several meV off.", "The lowest orders that were compared lie within 1 meV per magnetic atom of each other, so in this method the crystal would order only below about 10 K, if at all, unless other pairs of spins couple more strongly.", "The magnetic order is undecided, since the lowest states are too close to rank with confidence. One of them has opposed spins and no net moment, and the values are for another.", "No state is clearly lower than this one, of those found from nine collinear starts. The list's distances and energies, per Ni, are from rougher runs with fewer k-points, on the structure relaxed from parallel spins. With the full k-points, and relaxed only where that promised a gain, the best other state lies 0.1 meV per Ni lower. That is so slight that parallel spins are shown by convention. The list leaves out further states, from 0.0 up.", "Removing the spin costs 1.9 eV with no atom moved, so that wasn't relaxed."]}}